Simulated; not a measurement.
{"series": "The ions of HfFClₙ, in the gas", "what_changes": "the number of Cl ligands, n", "about": "These values are gathered from the members' own records, and the series may have further members that aren't given here. A pair of members is compared in the methods that have both. The methods disagree on it if two put it in opposite orders, each by more than any stated margin, and it's otherwise too close to tell if one is within that margin. Signs are counted likewise. A percentage is null where the mean size is within the margin. Agreement between methods doesn't show that they're right.", "quantities": [{"quantity": "the vertical ionisation energy, in eV", "methods_and_checks": ["Single points in PySCF, in a triple-zeta basis with diffuse functions (quadruple zeta for CCSD(T)), on ωB97X-D3(BJ) structures, with a shared spin–orbit shift and, unless the value is vertical, zero-point energy. A member may never have been made. The check that follows covers only the members that are marked as within it. On 24 measured vertical ionisation energies of transition metals' compounds (d⁰ and d¹⁰ halides and oxides, metallocenes and two carbonyls), ωB97M-V is off by a mean of 0.22 eV (2.3%), which passes the limit of 5% that was set beforehand, as do its trends."], "members": [{"member": "HfF", "note": "In ωB97M-V, HfF⁺ at the neutral's structure is a mixture of spins (⟨S²⟩ is 0.43, against 0.00 for a pure singlet), and no energy is corrected for that.", "ωB97M-V": 7.24, "PBE0-D3(BJ)": 7.22, "r²SCAN-D4": 7.11, "B2GP-PLYP-D3(BJ)": 7.23, "CCSD(T)": 7.3}, {"member": "HfFCl", "note": "In the reference determinant of CCSD(T), HfFCl is a mixture of spins (⟨S²⟩ is 0.48, against 0.00 for a pure singlet), which makes CCSD(T) less sure.", "ωB97M-V": 8.08, "PBE0-D3(BJ)": 7.93, "r²SCAN-D4": 7.92, "B2GP-PLYP-D3(BJ)": 7.95, "CCSD(T)": 8.03}, {"member": "HfFCl2", "ωB97M-V": 8.14, "PBE0-D3(BJ)": 8.19, "r²SCAN-D4": 8.23, "B2GP-PLYP-D3(BJ)": 8.13, "CCSD(T)": 8.12}, {"member": "HfFCl3", "ωB97M-V": 12.07, "PBE0-D3(BJ)": 11.61, "r²SCAN-D4": 11.35, "B2GP-PLYP-D3(BJ)": 11.92, "CCSD(T)": 12.15}], "agreement": {"margin": 0.05, "all methods": {"on_each_member's_sign": {"agree": 4, "disagree": 0}, "on_each_pair's_order": {"agree": 6, "disagree": 0}}, "PBE0-D3(BJ) against ωB97M-V": {"on_each_member's_sign": {"agree": 4, "disagree": 0}, "on_each_pair's_order": {"agree": 6, "disagree": 0}, "mean_difference": -0.145, "mean_absolute_difference_as_percent_of_the_mean_size": 1.9, "mean_absolute_difference_in_changes_between_members_as_percent_of_their_mean_size": 11.4}, "r²SCAN-D4 against ωB97M-V": {"on_each_member's_sign": {"agree": 4, "disagree": 0}, "on_each_pair's_order": {"agree": 6, "disagree": 0}, "mean_difference": -0.23, "mean_absolute_difference_as_percent_of_the_mean_size": 3.1, "mean_absolute_difference_in_changes_between_members_as_percent_of_their_mean_size": 16.9}, "B2GP-PLYP-D3(BJ) against ωB97M-V": {"on_each_member's_sign": {"agree": 4, "disagree": 0}, "on_each_pair's_order": {"agree": 6, "disagree": 0}, "mean_difference": -0.075, "mean_absolute_difference_as_percent_of_the_mean_size": 0.8, "mean_absolute_difference_in_changes_between_members_as_percent_of_their_mean_size": 3.7}, "CCSD(T) against ωB97M-V": {"on_each_member's_sign": {"agree": 4, "disagree": 0}, "on_each_pair's_order": {"agree": 6, "disagree": 0}, "mean_difference": 0.0175, "mean_absolute_difference_as_percent_of_the_mean_size": 0.6, "mean_absolute_difference_in_changes_between_members_as_percent_of_their_mean_size": 3.2}}}, {"quantity": "the adiabatic ionisation energy, in eV", "methods_and_checks": ["Single points in PySCF, in a triple-zeta basis with diffuse functions (quadruple zeta for CCSD(T)), on ωB97X-D3(BJ) structures, with a shared spin–orbit shift and, unless the value is vertical, zero-point energy. A member may never have been made. Each ion has the lowest form that any start reached. Other isomers weren't searched for, and may lie lower. The check that follows covers only the members that are marked as within it. On 23 measured adiabatic ionisation energies of transition metals' compounds (small oxides, carbonyls, Cp compounds and three monofluorides), ωB97M-V is off by a mean of 0.22 eV (2.9%), which passes the limit of 5% that was set beforehand, as do its trends."], "members": [{"member": "HfF", "note": "In ωB97M-V, HfF⁺ is a mixture of spins (⟨S²⟩ is 0.38, against 0.00 for a pure singlet), and no energy is corrected for that.", "ωB97M-V": 7.15, "PBE0-D3(BJ)": 7.12, "r²SCAN-D4": 7.02, "B2GP-PLYP-D3(BJ)": 7.15, "CCSD(T)": 7.22}, {"member": "HfFCl", "note": "In the reference determinant of CCSD(T), HfFCl is a mixture of spins (⟨S²⟩ is 0.48, against 0.00 for a pure singlet), which makes CCSD(T) less sure.", "ωB97M-V": 7.66, "PBE0-D3(BJ)": 7.45, "r²SCAN-D4": 7.38, "B2GP-PLYP-D3(BJ)": 7.54, "CCSD(T)": 7.65}, {"member": "HfFCl2", "ωB97M-V": 7.86, "PBE0-D3(BJ)": 7.86, "r²SCAN-D4": 7.87, "B2GP-PLYP-D3(BJ)": 7.86, "CCSD(T)": 7.89}, {"member": "HfFCl3", "ωB97M-V": 11.5, "PBE0-D3(BJ)": 11.32, "r²SCAN-D4": 11.29, "B2GP-PLYP-D3(BJ)": 11.5, "CCSD(T)": 11.6}], "agreement": {"margin": 0.05, "all methods": {"on_each_member's_sign": {"agree": 4, "disagree": 0}, "on_each_pair's_order": {"agree": 6, "disagree": 0}}, "PBE0-D3(BJ) against ωB97M-V": {"on_each_member's_sign": {"agree": 4, "disagree": 0}, "on_each_pair's_order": {"agree": 6, "disagree": 0}, "mean_difference": -0.105, "mean_absolute_difference_as_percent_of_the_mean_size": 1.2, "mean_absolute_difference_in_changes_between_members_as_percent_of_their_mean_size": 5.9}, "r²SCAN-D4 against ωB97M-V": {"on_each_member's_sign": {"agree": 4, "disagree": 0}, "on_each_pair's_order": {"agree": 6, "disagree": 0}, "mean_difference": -0.153, "mean_absolute_difference_as_percent_of_the_mean_size": 1.8, "mean_absolute_difference_in_changes_between_members_as_percent_of_their_mean_size": 7.2}, "B2GP-PLYP-D3(BJ) against ωB97M-V": {"on_each_member's_sign": {"agree": 4, "disagree": 0}, "on_each_pair's_order": {"agree": 6, "disagree": 0}, "mean_difference": -0.03, "mean_absolute_difference_as_percent_of_the_mean_size": 0.4, "mean_absolute_difference_in_changes_between_members_as_percent_of_their_mean_size": 2.7}, "CCSD(T) against ωB97M-V": {"on_each_member's_sign": {"agree": 4, "disagree": 0}, "on_each_pair's_order": {"agree": 6, "disagree": 0}, "mean_difference": 0.0475, "mean_absolute_difference_as_percent_of_the_mean_size": 0.6, "mean_absolute_difference_in_changes_between_members_as_percent_of_their_mean_size": 2.8}}}, {"quantity": "the adiabatic electron affinity, in eV", "methods_and_checks": ["Single points in PySCF, in a triple-zeta basis with diffuse functions (quadruple zeta for CCSD(T)), on ωB97X-D3(BJ) structures, with a shared spin–orbit shift and, unless the value is vertical, zero-point energy. A member may never have been made. Each ion has the lowest form that any start reached. Other isomers weren't searched for, and may lie lower. The check that follows covers only the members that are marked as within it. On 36 measured adiabatic electron affinities of transition metals' compounds (mostly oxides and carbonyls, with only two halides), ωB97M-V is off by a mean of 0.20 eV (9.8%), which passes the limit of 12% that was set beforehand, as do its trends."], "members": [{"member": "HfF", "note": "In ωB97M-V the anion lies above the neutral and a free electron, so it's at best metastable. HfF⁻ holds its electron so weakly that more diffuse functions might bind it markedly more.", "ωB97M-V": -0.01, "PBE0-D3(BJ)": 0.22, "r²SCAN-D4": 0.29, "B2GP-PLYP-D3(BJ)": 0.04, "CCSD(T)": 0.11}, {"member": "HfFCl", "note": "In the reference determinant of CCSD(T), HfFCl is a mixture of spins (⟨S²⟩ is 0.48, against 0.00 for a pure singlet), which makes CCSD(T) less sure.", "ωB97M-V": 1.11, "PBE0-D3(BJ)": 1.13, "r²SCAN-D4": 1.09, "B2GP-PLYP-D3(BJ)": 1.15, "CCSD(T)": 1.17}, {"member": "HfFCl2", "ωB97M-V": 1.34, "PBE0-D3(BJ)": 1.2, "r²SCAN-D4": 1.09, "B2GP-PLYP-D3(BJ)": 1.32, "CCSD(T)": 1.43}, {"member": "HfFCl3", "ωB97M-V": 1.01, "PBE0-D3(BJ)": 0.98, "r²SCAN-D4": 0.99, "B2GP-PLYP-D3(BJ)": 0.94, "CCSD(T)": 1.0}], "agreement": {"margin": 0.05, "all methods": {"on_each_member's_sign": {"agree": 3, "disagree": 0, "too_close_to_tell": 1}, "on_each_pair's_order": {"agree": 5, "disagree": 0, "too_close_to_tell": 1}}, "PBE0-D3(BJ) against ωB97M-V": {"on_each_member's_sign": {"agree": 3, "disagree": 0, "too_close_to_tell": 1}, "on_each_pair's_order": {"agree": 6, "disagree": 0}, "mean_difference": 0.02, "mean_absolute_difference_as_percent_of_the_mean_size": 12.1, "mean_absolute_difference_in_changes_between_members_as_percent_of_their_mean_size": 28.0}, "r²SCAN-D4 against ωB97M-V": {"on_each_member's_sign": {"agree": 3, "disagree": 0, "too_close_to_tell": 1}, "on_each_pair's_order": {"agree": 5, "disagree": 0, "too_close_to_tell": 1}, "mean_difference": 0.0025, "mean_absolute_difference_as_percent_of_the_mean_size": 17.0, "mean_absolute_difference_in_changes_between_members_as_percent_of_their_mean_size": 39.8}, "B2GP-PLYP-D3(BJ) against ωB97M-V": {"on_each_member's_sign": {"agree": 3, "disagree": 0, "too_close_to_tell": 1}, "on_each_pair's_order": {"agree": 6, "disagree": 0}, "mean_difference": 0.0, "mean_absolute_difference_as_percent_of_the_mean_size": 5.2, "mean_absolute_difference_in_changes_between_members_as_percent_of_their_mean_size": 10.1}, "CCSD(T) against ωB97M-V": {"on_each_member's_sign": {"agree": 3, "disagree": 0, "too_close_to_tell": 1}, "on_each_pair's_order": {"agree": 6, "disagree": 0}, "mean_difference": 0.065, "mean_absolute_difference_as_percent_of_the_mean_size": 8.1, "mean_absolute_difference_in_changes_between_members_as_percent_of_their_mean_size": 10.1}}}, {"quantity": "the peak of the total cross section for ionisation by electrons, in Å²", "methods_and_checks": ["The binary-encounter-Bethe (BEB) model, on PySCF's Hartree–Fock orbitals with its threshold moved to DFT's ionisation energy, or on G₀W₀'s levels from ωB97X-D3(BJ). Both have core potentials beyond Ne. On 1 measured peak cross section of a transition metal's compound, BEB on Hartree–Fock's levels is off by 0.30 Å² (2.0%), but that is too few to judge."], "members": [{"member": "HfF", "BEB on Hartree–Fock's levels": 6.79, "BEB on G₀W₀'s levels": 7.32}, {"member": "HfFCl", "note": "In the reference determinant of CCSD(T), HfFCl is a mixture of spins (⟨S²⟩ is 0.48, against 0.00 for a pure singlet), which makes CCSD(T) less sure.", "BEB on Hartree–Fock's levels": 8.5, "BEB on G₀W₀'s levels": 9.55}, {"member": "HfFCl2", "BEB on Hartree–Fock's levels": 10.7, "BEB on G₀W₀'s levels": 12.0}, {"member": "HfFCl3", "BEB on Hartree–Fock's levels": 12.8, "BEB on G₀W₀'s levels": 14.5}], "agreement": {"BEB on G₀W₀'s levels against BEB on Hartree–Fock's levels": {"on_each_member's_sign": {"agree": 4, "disagree": 0}, "on_each_pair's_order": {"agree": 6, "disagree": 0}, "mean_difference": 1.15, "mean_absolute_difference_as_percent_of_the_mean_size": 11.8, "mean_absolute_difference_in_changes_between_members_as_percent_of_their_mean_size": 18.6}}}, {"quantity": "the mean static electronic polarisability, in Å³", "methods_and_checks": ["ωB97M-V without its VV10 term, in PySCF, with all electrons in x2c-TZVPPall and diffuse functions. The polarisability is the electronic part alone, from the dipole in small static fields. The check that follows covers only the members that are marked as within it. On 16 measured polarisabilities (of hydrides, halides, three metallocenes and OsO4), ωB97M-V is off by a mean of 0.31 Å³ (3.6%), which passes the limit of 6% that was set beforehand, as do its trends."], "members": [{"member": "HfF", "ωB97M-V": 12.3}, {"member": "HfFCl", "note": "In the reference determinant of CCSD(T), HfFCl is a mixture of spins (⟨S²⟩ is 0.48, against 0.00 for a pure singlet), which makes CCSD(T) less sure.", "ωB97M-V": 11.3}, {"member": "HfFCl2", "ωB97M-V": 10.5}, {"member": "HfFCl3", "ωB97M-V": 11.7}]}]}